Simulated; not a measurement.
{"formula": "Na2O2", "space_group": "P-62m", "property": "piezoelectric response", "method": {"name": "r²SCAN, from the Berry phases and stresses of strained cells, the Born charges and the vibrations at Γ, at 0 K", "program": "dft", "known_error": "In our tests of r²SCAN on three crystals like wurtzite, d₃₃ was 2 to 20% from the measured one, and a soft crystal's coefficients, or those whose electrons' and atoms' parts largely cancel, can be much further off."}, "notes": ["The coefficients are the independent ones of one domain, in Voigt's notation, with x along a and y in the plane of a and b. e is for a held strain, and d for a free crystal. Both change sign in the inverted crystal.", "The remaining notes are on the crystal's structure and ground state.", "The gap in r²SCAN is typically 20 to 30% too narrow, by our tests."], "structure": {"cell": {"a": 6.156, "c": 4.435}, "sites": [["Na", "3f", 0.2999, 0, 0], ["Na", "3g", 0.6343, 0, 0.5], ["O", "2e", 0, 0, 0.3289], ["O", "4h", "1/3", "2/3", 0.1732]], "relaxed_in": "r²SCAN", "starting_structure": "a measured one from the Crystallography Open Database"}, "values": {"largest_longitudinal_e_C_per_m2": 0.17, "largest_longitudinal_d_pC_per_N": 2.4, "largest_shear_d_pC_per_N": 4.7, "size_of_hydrostatic_d_pC_per_N": 0.0, "largest_longitudinal_g_mV_m_per_N": 56.1, "largest_thickness_coupling_k2_percent": 0.6, "largest_shear_thickness_coupling_k2_percent": 1.9, "largest_clamped_film_e31f_C_per_m2": 0.23, "largest_harvesting_figure_GPa": 1.2, "e_C_per_m2": {"e11": -0.17}, "d_pC_per_N": {"d11": -2.4}, "elastic_constants_GPa": {"C11": 109, "C12": 38.2, "C13": 27.1, "C33": 114, "C44": 30.9}}, "ground_state": {"method": "r²SCAN", "program": "dft", "energy_above_hull_meV_per_atom": 0, "magnetic_order": "none"}, "notes_on_the_results": {"notes": ["The longitudinal e is largest in size along a, at −0.17 C/m². Of that, 0.00 comes from the electrons with the atoms held, and −0.17 from the atoms' shifts, to which the vibration at 318 cm⁻¹ (67% O and 33% Na, by kinetic energy) gives −0.18.", "A plate's most nearly longitudinal thickness vibration has a coupling k² of up to 0.6%, with the plate's normal along a. Along it, the static permittivity with the cell held is 4.7, and the stiffness against stretching is 109 GPa. A shear thickness vibration's k² is up to 1.9%, with the normal along the lattice's [1 −1 0]. Its motion is along (x, y, z) = (0.50, 0.87, 0.00), with an e of 0.17 C/m² in size and a stiffness at zero field of 35.3 GPa. The static permittivity along that normal is 4.7.", "In a film that its substrate holds in the plane, the transverse coefficient e₃₁,f, which is the charge on its faces for a stretch in the plane, is up to 0.23 C/m² in size, with the film's normal along a. With that normal, e₃₁,f is +0.23 C/m² for a stretch along (x, y, z) = (0.00, 1.00, 0.00), against +0.04 for one across that. Of the +0.23, 0.00 comes from the electrons with the atoms held, and +0.23 from the atoms' shifts, to which the vibration at 318 cm⁻¹ (67% O and 33% Na, by kinetic energy) gives +0.24. The harvesting figure e₃₁,f²/ε is up to 1.2 GPa, with the normal along a, where the film's relative permittivity is 4.7.", "In size, the largest longitudinal d is 2.4 pC/N, along a. The largest voltage coefficient g of a plate with electrodes on its faces, which is d over the free crystal's permittivity, both along its normal, is 56.1 mV m/N, along a. The largest shear coefficient of any cut is 4.7 pC/N in size, with the field along the lattice's [1 −1 0], and the shear in a plane that contains the field. The crystal isn't polar, so an equal pressure on all sides gives no polarisation."]}, "run_times": {"this_property": ["r²SCAN DFPT Γ-point phonons, permittivity and Born charges with their ground state (12 atoms, 150 k-points, further k-points of its own for the field's response): 34 s on 16 vCPUs (AMD EPYC).", "r²SCAN single point with Berry-phase polarisation, 5 runs (12 atoms, 96 k-points): 7 to 11 s each on 4 vCPUs (AMD EPYC), summing to 45 s.", "Together these used 12 vCPU-minutes."]}}